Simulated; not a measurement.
{"formula": "CaNbRu2", "space_group": "P4/mmm", "property": "optical response and colour of a metal", "method": {"name": "r²SCAN", "program": "dft", "known_error": "In our tests on 21 metals, its reflectance near 633 nm missed the measured one by 4 percentage points in the median, but by 19 to 28 in copper, TiN and AuAl₂, and in an earlier test by 38 in VN."}, "notes": ["The spectrum is that of independent particles, without local fields or spin–orbit coupling. The free electrons' damping isn't calculated, but taken as 0.1 eV. The transitions between bands are smeared by 0.1 eV, and their lifetimes, which would smooth peaks and dips, are left out.", "A reflectance is a flat surface's at normal incidence, and the colour is that of its mirror reflection in daylight. They and ε are means over polarisations. The film is free-standing and has that mean ε, and the sunlight is AM1.5G. The sphere is far smaller than the wavelength, and a value for a range is a mean over photon energy. The dip is the lowest clear local minimum from 390 to 750 nm, and its place is only rough.", "The lowest plasmon is taken as the first energy at which ε₁ rises through zero with an ε₂ under 2, or under 5 if that zero is sharp. The strongest peak of energy loss can lie far higher. Over 8 eV ε₁ often grazes zero, so the plasmon can be many eV wide, and another zero could have counted. Its energy hasn't been tested against measurement."], "values": {"unscreened_plasma_energy_of_free_electrons_eV": 5.16, "least_unscreened_plasma_energy_over_polarisations_eV": 4.35, "polarisation_of_plasmon_and_onset": "across c", "lowest_plasmon_eV": 11.27, "interband_onset_eV": null, "reflectance_percent": {"450 nm": 47, "550 nm": 56, "633 nm": 53, "650 nm": 53}, "permittivity_at_633_nm": {"ε1": 7.5, "ε2": 23}, "dip_in_reflectance": {"wavelength_nm": 420, "reflectance_percent": 45}, "interband_ε2": {"0.5 eV": 33, "0.75 eV": 26, "1 eV": 24, "1.25 eV": 26, "1.5 eV": 22, "2 eV": 23, "3 eV": 16, "5 eV": 11}, "colour_CIELAB": {"L*": 79, "a*": -6, "b*": 6, "C*": 9}, "sunlight_absorbed_by_an_opaque_piece_percent": 43, "daylight_through_a_10_nm_film_percent": 17, "width_of_hyperbolic_range_eV": 0.0, "absorption_of_a_small_sphere_in_water_um2_per_um3": {"400 to 700 nm": 12, "700 to 1350 nm": 5.3}, "mean_interband_ε2_from_800_to_2500_nm": 25}, "structure": {"cell": {"a": 3.192, "c": 6.914}, "sites": [["Ca", "1a", 0, 0, 0], ["Nb", "1b", 0, 0, 0.5], ["Ru", "2h", 0.5, 0.5, 0.2908]], "relaxed_in": "r²SCAN", "starting_structure": "a calculated one from the Alexandria database"}, "ground_state": {"method": "r²SCAN", "program": "dft", "energy_above_hull_meV_per_atom": 56, "magnetic_order": "none"}, "notes_on_the_results": {"notes": ["The free electrons' plasma energy is 5.16 eV (5.5 across c and 4.4 along c). The plasmon is given for light polarised across c, where the crystal conducts best. That polarisation's ε₁ first rises through zero at 1.21 eV, but with an ε₂ of 16 that is too damped to count as a plasmon. The lowest zero that is sharp, or has little loss, is the plasmon at 11.27 eV.", "Up to 8 eV, the mean ε₂ of the transitions between bands has local peaks of 27 at 2.3 eV and 22 at 3.7 eV. For light polarised across c, the ε₂ of the transitions between bands is already over 1 at 0.3 eV, the lowest energy that is looked at, so no onset is given. A clear window, in which it stays under 1 just above the plasmon, is looked for only where the plasmon lies under 5 eV.", "At 633 nm, by axis, ε is 11 + 26i across c and −0.33 + 18i along c.", "Between 0.5 and 5 eV, a small sphere of it in water absorbs with its most prominent peak at 2.74 eV, where its cross-section for each volume is 19 μm² per μm³ and ε is 0.57 + 10i for the polarisation that absorbs most. By 5 eV that cross-section has risen further, to 41. The sphere's plasmon needs ε₁ near −3.5 and a small ε₂.", "From 1.30 eV to 1.97 eV, ε₁ is negative for one polarisation and positive for another, and that is the widest of several such stretches. But to count as hyperbolic it has to be larger in size than ε₂ in both, and no such range is 0.05 eV wide. Within that stretch it comes nearest at 1.56 eV, where ε is 14 + 19i across c and −9.6 + 29i along c."]}, "run_times": {"this_property": ["r²SCAN single point with independent-particle optics (4 atoms, 800 k-points, 400-point k-mesh for the optics, 70 bands, k·p interpolation between the k-points): 46 s on 4 vCPUs (AMD EPYC)."]}}